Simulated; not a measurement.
{"formula": "Ca4TiSn3Si4O20", "space_group": "P-1", "property": "refractive index and optical absorption", "method": {"name": "r²SCAN by independent particles, moved to HSE06's gap, without excitons, local fields, phonons or spin–orbit coupling", "program": "dft", "known_error": "In our tests on 54 crystals with direct gaps over 1.2 eV, it missed the refractive index measured below the gap by 3% on average, while Abbe numbers were about a quarter too high, and absorption near the edge was often only half the measured."}, "notes": ["But for a few atoms, the crystal's cell is nearly 2 copies of a smaller one. The smaller cell's bands and phonon branches are folded into this one's zone, so a gap may be direct, or a state or mode lie at Γ, only by that folding.", "The onsets share the error of HSE06's gap. In our tests on 35 oxides of early transition metals to which it gave over 4 eV, HSE06's gap was always wider than the measured one, mostly an edge of absorption, by 1.0 eV on average.", "Coordinates of k are in the reciprocal axes of the conventional cell.", "The remaining notes are on the crystal's structure and ground state.", "In a wide-gap oxide of Ti, V, Nb, Ta, Mo or W, the gap in r²SCAN is typically 0 to 15% below the measured edge of absorption, by our tests."], "structure": {"cell": {"a": 6.658, "b": 7.944, "c": 7.902, "alpha": 67.85, "beta": 86.32, "gamma": 86.91}, "sites": [["Ca", "2i", 0.1036, 0.5569, 0.223], ["Ca", "2i", 0.373, 0.9601, 0.2853], ["Ti", "1a", 0, 0, 0], ["Sn", "1h", 0.5, 0.5, 0.5], ["Sn", "2i", 0.2491, 0.7506, 0.7521], ["Si", "2i", 0.1252, 0.1924, 0.5571], ["Si", "2i", 0.3745, 0.3048, 0.9438], ["O", "2i", 0.03, 0.2343, 0.3591], ["O", "2i", 0.0423, 0.8577, 0.2705], ["O", "2i", 0.1196, 0.8013, 0.9593], ["O", "2i", 0.2071, 0.473, 0.9015], ["O", "2i", 0.2135, 0.3899, 0.5326], ["O", "2i", 0.2704, 0.1128, 0.9724], ["O", "2i", 0.2952, 0.0277, 0.5956], ["O", "2i", 0.3768, 0.7119, 0.5386], ["O", "2i", 0.4508, 0.6505, 0.2225], ["O", "2i", 0.472, 0.264, 0.14]], "relaxed_in": "r²SCAN", "starting_structure": "a calculated one from the Materials Project"}, "values": {"refractive_index_at_long_wavelengths": 1.78, "electronic_permittivity": 3.16, "refractive_index_at_589_nm": 1.8, "refractive_index_at_589_nm_by_polarisation": {"at 25° from a": 1.78, "at 33° from c": 1.8, "at 14° from b": 1.83}, "birefringence_at_long_wavelengths": 0.053, "birefringence_at_589_nm": 0.057, "abbe_number": 47, "onset_of_direct_absorption_at_1_per_μm_eV": 5.43, "onset_above_band_gap_eV": 0.28, "onset_of_direct_absorption_at_10_per_μm_eV": 5.59, "direct_absorption_at_589_nm_per_μm": 0, "efficiency_of_an_ideal_solar_cell_0.5_μm_thick_by_direct_absorption_percent": 0.0}, "ground_state": {"method": "r²SCAN", "program": "dft", "energy_above_hull_meV_per_atom": 1, "magnetic_order": "none"}, "notes_on_the_results": {"notes": ["Every transition is moved up by 1.38 eV, which makes the least direct gap 5.15 eV, as in HSE06. That is also its band gap.", "The transition across r²SCAN's least direct gap, at the zone-boundary point k = (0.5, 0, 0.5), is forbidden or nearly so: its Kane energy 2|p|²/m is under 0.01 eV. The first transition at that point whose mean Kane energy is 1 eV or more lies 2.61 eV higher.", "Some polarisation reaches 1 per μm at 5.30 eV, and at 5.49 eV all of them do, a spread of 0.19 eV. The first polarisation lies at 35° from c and the last nearly perpendicular to the ac plane, 86° apart.", "Up to 12 eV, the mean ε₂, smoothed, has peaks of 2.0 at 6.1 eV and 3.6 at 10.9 eV."]}, "run_times": {"this_property": ["HSE06 single point with band energies (32 atoms, 18 k-points, bands at 7 k-points): 41 s on 16 vCPUs (AMD EPYC).", "r²SCAN single point with independent-particle optics, 2 runs (32 atoms, 48 k-points): 23 s (1 k-point for the optics, 77 empty bands) and 14 min (112 empty bands) on 16 vCPUs (AMD EPYC).", "Together these used 3.9 vCPU-hours."]}}